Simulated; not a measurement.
{"formula": "Ca4NiO6", "space_group": "R-3c", "property": "point defect", "of": {"defect": "interstitial H"}, "method": {"name": "HSE06 supercell at one k-point, with the atoms held where r²SCAN left them after a search in PBEsol, and corrected for its size", "program": "VASP 6.6.1, with our DFT code for the band gap and the permittivities, and pydefect 0.10.1 for the correction"}, "notes": ["Charges from +1 to −1 were calculated, in a supercell of 88 atoms whose images lie 11.1 Å apart. There, at one mean-value k-point, away from Γ, VASP relaxed eleven defect structures with PBEsol, and then, with r²SCAN, the best at each charge that the defect held. A relaxation stops, often at its first step in the second functional, once it is predicted to gain under 4 meV more in the first or 8 meV in the second, and that gain is counted. One that runs out of steps may have up to 50 meV left. The size correction (after Kumagai and Oba) uses a static permittivity of 15.2 to 16.2 by axis.", "Only its likeliest places were calculated, so a lower one may have been missed. Only the nearest neighbours are listed, so longer bonds may be left out. The host's Ni may turn high-spin beside a defect, which wasn't sought, so lower states may have been missed.", "In such a compound of Ni, HSE06's gap may be too wide as well as too narrow, and the levels' depths err with it.", "The remaining notes are on the crystal's structure and ground state.", "The gap in r²SCAN is typically 20 to 30% too narrow, by our tests."], "structure": {"cell": {"a": 9.093, "c": 11.075}, "sites": [["Ca", "6a", 0, 0, 0.25], ["Ca", "18e", 0.3714, 0, 0.25], ["Ni", "6b", 0, 0, 0], ["O", "36f", 0.0296, 0.1846, 0.4006]], "relaxed_in": "r²SCAN", "starting_structure": "a guess, made by putting other elements into another crystal's structure, and relaxing or resizing it with learned potentials"}, "values": {"host_band_gap_eV": 3.04, "transition_levels": [{"charges": "+1/0", "above_valence_band_eV": 1.24, "below_conduction_band_eV": 1.8}]}, "ground_state": {"method": "r²SCAN", "program": "our DFT code", "energy_above_hull_meV_per_atom": 0, "magnetic_order": "none"}, "notes_on_the_results": {"notes": ["VASP then ran HSE06 on three of the defect's structures and on the perfect cell, with the atoms held. Those are the states that were stable in r²SCAN or might become so, and the hybrid hasn't tested any other charge. The valence-band top is the perfect cell's highest level, moved by r²SCAN's step from its k-point to the true top, and the gap of 3.0 eV is HSE06's by our DFT code.", "As the Fermi level rises through the gap, the defect's charge goes from +1 to 0. (+1/0) lies 1.24 eV above the valence-band top and 1.80 eV below the conduction-band bottom. No negative state was found to be stable in the gap.", "Counting from the valence-band top, the study from r²SCAN's energies, in the same gap, has (+1/0) at 1.76 eV.", "At a charge of +1, it has 1 O at 1.06 Å. At a charge of 0, with one unpaired electron and 75% of the atoms' spin on one Ni, it has 1 O at 1.04 Å."], "on_the_method": {"known_error": "This sort of defect wasn't checked systematically, but donors' levels deeper than 0.1 eV were 0.3 eV from measured ones on average, and anion vacancies' 0.5 eV."}}, "run_times": {"this_property": ["Our DFT code, r²SCAN single point (22 atoms, 32 k-points): 10 s on 4 vCPUs (Intel Xeon).", "Our DFT code, HSE06 single point (22 atoms, 32 k-points): 48 s on 16 vCPUs (Intel Xeon).", "Our DFT code, r²SCAN single point with band energies (22 atoms, 108 k-points, bands at 4 k-points): 24 s on 4 vCPUs (Intel Xeon).", "Our DFT code, r²SCAN DFPT Γ-point phonons, permittivity and Born charges with their ground state (22 atoms, 54 k-points, further k-points of its own for the field's response): 97 s on 16 vCPUs (Intel Xeon).", "pydefect, finite-size charge corrections, 13 runs: 2 to 3 s each on 4 vCPUs, summing to 30 s.", "Its runs, timed or not, include those on the perfect crystal, and the semilocal search for the defect's structures."]}}